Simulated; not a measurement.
{"formula": "YZnSi", "space_group": "P6_3/mmc", "property": "optical response and colour of a metal", "method": {"name": "r²SCAN", "program": "dft", "known_error": "In our tests on 21 metals, its reflectance near 633 nm missed the measured one by 4 percentage points in the median, but by 19 to 28 in copper, TiN and AuAl₂, and in an earlier test by 38 in VN."}, "notes": ["The spectrum is that of independent particles, without local fields or spin–orbit coupling. The free electrons' damping isn't calculated, but taken as 0.1 eV. The transitions between bands are smeared by 0.1 eV, and their lifetimes, which would smooth peaks and dips, are left out.", "A reflectance is a flat surface's at normal incidence, and the colour is that of its mirror reflection in daylight. They and ε are means over polarisations. The film is free-standing and has that mean ε, and the sunlight is AM1.5G. The sphere is far smaller than the wavelength, and a value for a range is a mean over photon energy. The dip is the lowest clear local minimum from 390 to 750 nm, and its place is only rough.", "The lowest plasmon is taken as the first energy at which ε₁ rises through zero with an ε₂ under 2, or under 5 if that zero is sharp. The strongest peak of energy loss can lie far higher. Over 8 eV ε₁ often grazes zero, so the plasmon can be many eV wide, and another zero could have counted. Its energy hasn't been tested against measurement."], "caution": "The crystal's structure or ground state is in some doubt; see the notes after the results.", "values": {"unscreened_plasma_energy_of_free_electrons_eV": 4.36, "least_unscreened_plasma_energy_over_polarisations_eV": 3.87, "polarisation_of_plasmon_and_onset": "across c", "lowest_plasmon_eV": 14.9, "interband_onset_eV": null, "reflectance_percent": {"450 nm": 42, "550 nm": 49, "633 nm": 48, "650 nm": 47}, "permittivity_at_633_nm": {"ε1": 7.3, "ε2": 17}, "dip_in_reflectance": {"wavelength_nm": 400, "reflectance_percent": 38}, "interband_ε2": {"0.5 eV": 8.0, "0.75 eV": 5.9, "1 eV": 5.9, "1.25 eV": 9.5, "1.5 eV": 13, "2 eV": 16, "3 eV": 11, "5 eV": 10}, "colour_CIELAB": {"L*": 75, "a*": -4, "b*": 7, "C*": 8}, "sunlight_absorbed_by_an_opaque_piece_percent": 53, "daylight_through_a_10_nm_film_percent": 25, "width_of_hyperbolic_range_eV": 0.0, "absorption_of_a_small_sphere_in_water_um2_per_um3": {"400 to 700 nm": 15, "700 to 1350 nm": 7.0}, "mean_interband_ε2_from_800_to_2500_nm": 8.1}, "structure": {"cell": {"a": 4.08, "c": 8.131}, "sites": [["Y", "2a", 0, 0, 0], ["Zn", "2c", "1/3", "2/3", 0.25], ["Si", "2d", "1/3", "2/3", 0.75]], "relaxed_in": "r²SCAN", "starting_structure": "a calculated one from the Alexandria database"}, "ground_state": {"method": "r²SCAN", "program": "dft", "energy_above_hull_meV_per_atom": 8, "magnetic_order": "none"}, "notes_on_the_results": {"notes": ["The free electrons' plasma energy is 4.36 eV (4.6 across c and 3.9 along c). The plasmon is given for light polarised across c, where the crystal conducts best. That polarisation's ε₁ first rises through zero at 1.05 eV, but with an ε₂ of 7.4 that is too damped to count as a plasmon. The lowest zero that is sharp, or has little loss, is the plasmon at 14.90 eV.", "Up to 8 eV, the mean ε₂ of the transitions between bands has local peaks of 19 at 2.3 eV and 17 at 4.0 eV. For light polarised across c, the ε₂ of the transitions between bands is already over 1 at 0.3 eV, the lowest energy that is looked at, so no onset is given. A clear window, in which it stays under 1 just above the plasmon, is looked for only where the plasmon lies under 5 eV.", "At 633 nm, by axis, ε is 3.4 + 21i across c and 15 + 9.9i along c. Depending on the polarisation, it reflects 52% across c and 40% along c, a contrast of 12 points.", "Between 0.5 and 5 eV, a small sphere of it in water absorbs with its most prominent peak at 0.99 eV, where its cross-section for each volume is 12 μm² per μm³ and ε is −3.3 + 7.4i for the polarisation that absorbs most. By 5 eV that cross-section has risen further, to 51. The sphere's plasmon needs ε₁ near −3.5 and a small ε₂.", "From 4.02 eV to 4.40 eV, ε₁ is negative for one polarisation and positive for another, and that is the widest of several such stretches. But to count as hyperbolic it has to be larger in size than ε₂ in both, and no such range is 0.05 eV wide. Within that stretch it comes nearest at 4.24 eV, where ε is −2.6 + 15i across c and 0.67 + 10i along c.", "The remaining notes are on the crystal's structure and ground state.", "The crystal lies 8 meV per atom above another structure of this formula, one built by analogy with a form of YZnGe, in space group P6_3/mmc too but with its atoms arranged differently."]}, "run_times": {"this_property": ["r²SCAN single point with independent-particle optics (6 atoms, 726 k-points, 73 bands, k·p interpolation between the k-points): 30 s on 4 vCPUs (Intel Xeon)."]}}